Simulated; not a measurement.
{"formula": "VCoNiPt", "space_group": "Pmmm", "property": "Bader charges", "method": {"name": "r²SCAN, with Bader's analysis of the density", "program": "our DFT code", "known_error": "In our tests on over 100 crystals, our DFT code's and VASP's mean charges of an element differed by 0.01 e in the median, and by about 0.3 e at most, in perchlorates, where our DFT code's match a calculation with all the electrons."}, "notes": ["A Bader charge is not an oxidation state: in a salt it's usually smaller, and in an alloy it also counts how the atoms share the space.", "Our own script averages the atoms' charges, and gives any maximum of the density on a bond between two like atoms of a non-metal or metalloid to those atoms.", "Electrons between the atoms, as in an electride, count as an atom's unless the density has a maximum there.", "The values leave out spin–orbit coupling.", "The remaining notes are on the crystal's structure and ground state.", "r²SCAN puts the magnetic metals Cr, Fe and Co too low in energy beside many of their compounds, so one that has been made can seem unstable, most of all where that element is among its competing phases.", "r²SCAN can give a metal moments that are too large, or that the real one lacks, and can choose the wrong order."], "values": {"mean_charges_e": {"V": 1.22, "Co": 0.03, "Ni": -0.14, "Pt": -1.1}, "mean_basin_volumes_Å3": {"V": 9.2, "Co": 11.3, "Ni": 11.3, "Pt": 17.9}}, "structure": {"cell": {"a": 3.628, "b": 3.637, "c": 3.766}, "sites": [["V", "1a", 0, 0, 0], ["Co", "1f", 0.5, 0.5, 0], ["Ni", "1d", 0.5, 0, 0.5], ["Pt", "1g", 0, 0.5, 0.5]], "relaxed_in": "r²SCAN", "starting_structure": "a calculated one from the Alexandria database"}, "ground_state": {"method": "r²SCAN", "program": "our DFT code", "energy_above_hull_meV_per_atom": 75, "magnetic_order": "ferrimagnetic"}, "run_times": {"this_property": ["Our DFT code, r²SCAN single point with Bader charges (4 atoms, 4,056 k-points, spin-polarised): 57 s on 16 vCPUs (AMD EPYC)."]}}